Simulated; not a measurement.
{"formula": "Y2Fe2B2C", "space_group": "C2/m", "property": "plasma frequency and Fermi velocity", "method": {"name": "r²SCAN", "program": "The DFT code and BoltzTraP2 26.3.1", "known_error": "In our tests on 28 metals, its plasma frequencies missed the measured ones by 13% in the median and were mostly too high, most of all in the magnets Fe and FeSn, at 1.7 and 2.6 times the measured."}, "notes": ["BoltzTraP2 interpolated the bands from 307 irreducible k-points. The sums over the Fermi surface are at 300 K, without spin–orbit coupling. The plasma frequency is Drude's, unscreened. All electrons are taken to have one mean free path λ, which isn't calculated. Correlations that make electrons heavier are left out.", "These are the figures of the magnetic order that is given, and can change much with that order.", "The remaining notes are on the crystal's structure and ground state.", "r²SCAN puts the magnetic metals Cr, Fe and Co too low in energy beside many of their compounds, so one that has been made can seem unstable, most of all where that element is among its competing phases."], "caution": "The crystal's structure or ground state is in some doubt; see the notes after the results.", "values": {"plasma_frequency_eV": 2.59, "rms_fermi_velocity_1e5_m_per_s": 3.29, "resistivity_times_mean_free_path_1e-16_ohm_m2": 25.2, "lowest_plasma_frequency_eV": 1.23, "highest_plasma_frequency_eV": 3.92, "resistivity_times_mean_free_path_along_best_axis_1e-16_ohm_m2": 11.7, "resistivity_times_mean_free_path_along_worst_axis_1e-16_ohm_m2": 94.0}, "structure": {"cell": {"a": 10.178, "b": 3.564, "c": 6.401, "beta": 126.37}, "sites": [["Y", "4i", 0.4385, 0, 0.6866], ["Fe", "4i", 0.2029, 0, 0.0931], ["B", "4i", 0.1962, 0, 0.7683], ["C", "2a", 0, 0, 0]], "relaxed_in": "r²SCAN", "starting_structure": "a calculated one, made by putting other elements into a structure from the Materials Project or the Crystallography Open Database and relaxing it with the learned potential PET-OMat"}, "ground_state": {"method": "r²SCAN", "program": "dft", "energy_above_hull_meV_per_atom": 45, "magnetic_order": "antiferromagnetic"}, "notes_on_the_results": {"notes": ["The plasma frequency is 3.92 eV along b, 1.82 at 3° from the normal to the bc plane and 1.23 at 3° from c, with a root mean square of 2.59. On their own k-mesh, these sums have 0.32 states per eV and atom at the Fermi level.", "The resistivity times λ is 11.7 × 10⁻¹⁶ Ω m² along b, 43.9 at 3° from the normal to the bc plane and 94.0 at 3° from c, with a harmonic mean of 25.2.", "The remaining notes are on the crystal's structure and ground state.", "DFT often gives a metal weak moments that the real one lacks, so this one's may not be real."]}, "run_times": {"this_property": ["r²SCAN single point with band energies, 3 runs (14 atoms, 576 k-points, spin-polarised): from 30 s (bands at 124 k-points) to 50 s (bands at 320 k-points) on 16 vCPUs (AMD EPYC), summing to 2.1 min.", "BoltzTraP2, band interpolation and Boltzmann transport, 2 runs (14 atoms, 14 bands): 4 s (307 irreducible k-points) and 5 s (124 irreducible k-points) on 4 vCPUs (Intel Xeon).", "Together these used 34 vCPU-minutes."]}}